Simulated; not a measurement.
{"formula": "Na3OsO4(OH)2", "space_group": "P2_1/m", "property": "magnetic ground state among collinear orders", "method": {"name": "r²SCAN", "program": "dft", "known_error": "On insulators without a U in our tests, it told rightly whether a magnet has a net moment or is an antiferromagnet in 124 of 135, missed measured ordered moments by 0.4 μB on average, and gave an order to 9 of 22 that really have none. Its competing phases and elements may have used one too. Put on one zero, their energies agreed within 0.13 meV per atom in nine of ten, but about one magnetic run in fifty ended in another state."}, "notes": ["The moments are spins alone, and a site's is that within a sphere whose radius is about 0.4 of its atom's shortest bond. That holds only a third to three quarters of a 4d or 5d ion's spin.", "A label such as O4 counts that element's sites, in the structure's order.", "The values with spin–orbit coupling rest on a further run, with no atom moved and the spins started along c. All the others leave it out.", "The magnetic orders were compared without spin–orbit coupling, which is strong on Os, and can change which is lowest."], "caution": "Some of these results are doubtful; see the notes after them.", "values": {"magnetic_order": "antiferromagnetic", "kind_of_order_is_decided_in_this_method": true, "net_moment_μB_per_formula_unit": 0.0, "site_moments_μB": {"Os": [0.36, -0.36], "O4": [0.13, -0.13]}, "with_spin_orbit": {"sizes_of_spin_moments_μB": {"Os": 0.35}}, "without_it_on_the_same_k_points": {"sizes_of_spin_moments_μB": {"Os": 0.36}}, "list_of_orders": [{"order": "the ground state's order (spins opposed in none of the Os–Os pairs at 5.11 Å, all at 5.72 Å and all at 5.91 Å)", "energy_meV_per_magnetic_atom": -2.8}, {"order": "spins opposed in none of the Os–Os pairs at 5.11 Å, none at 5.72 Å and all at 5.91 Å", "energy_meV_per_magnetic_atom": -2.7}, {"order": "spins opposed in half of the Os–Os pairs at 5.11 Å, none at 5.72 Å and all at 5.91 Å", "energy_meV_per_magnetic_atom": -1.9}, {"order": "spins opposed in half of the Os–Os pairs at 5.11 Å, all at 5.72 Å and all at 5.91 Å", "energy_meV_per_magnetic_atom": -1.8}, {"order": "spins opposed in all of the Os–Os pairs at 5.11 Å, none at 5.72 Å and all at 5.91 Å", "energy_meV_per_magnetic_atom": -1.2}, {"order": "parallel spins", "energy_meV_per_magnetic_atom": 0}]}, "structure": {"cell": {"a": 5.72, "b": 9.213, "c": 5.906, "beta": 118.01}, "sites": [["Na", "2e", 0.0179, 0.25, 0.4799], ["Na", "4f", 0.4542, 0.0726, 0.2492], ["Os", "2e", 0.7824, 0.25, 0.8789], ["O", "2e", 0.1322, 0.25, 0.0166], ["O", "2e", 0.4634, 0.25, 0.6077], ["O", "4f", 0.1776, 0.5821, 0.3541], ["O", "4f", 0.2572, 0.6085, 0.9283], ["H", "4f", 0.0149, 0.5288, 0.2505]], "relaxed_in": "r²SCAN", "starting_structure": "a measured one from the Crystallography Open Database"}, "ground_state": {"method": "r²SCAN", "program": "dft", "energy_above_hull_meV_per_atom": 0}, "notes_on_the_results": {"notes": ["By their coarse meshes of k-points, the list's energies can be several meV off.", "Spins are parallel out to 5.11 Å, and opposed in all of the Os–Os pairs at 5.72 Å and in all at 5.91 Å. The spins form (101) layers 1.0 to 2.0 Å apart, two up and two down.", "This is the lowest state found from 13 collinear starts. The list's distances and energies, per Os, are from rougher runs with fewer k-points, on the structure relaxed from parallel spins. With the full k-points, and relaxed only where that promised a gain, this state lies 2.8 meV per Os below parallel spins. Relaxing this order promised next to no gain, so its structure is the one to which the parallel start relaxed. The list leaves out further states, from −0.8 up.", "Without a U, the gap in r²SCAN of a compound with moments on an open d shell can be several times too narrow."]}}